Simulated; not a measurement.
{"formula": "WMo3Te2S6", "space_group": "P-6m2", "property": "relaxed structure and formation energy", "method": {"name": "r²SCAN+rVV10", "program": "our DFT code", "known_error": "On layered crystals in our tests, it missed measured formation enthalpies by 0.08 eV per atom and volumes by 1.9% on average. Its competing phases and elements may have used any of our builds. Put on one zero, their energies agreed within 0.13 meV per atom in nine of ten, but about one magnetic run in fifty ended in another state."}, "notes": ["A learned potential took the relaxation's first steps, and DFT finished it. No distortion of lower symmetry was looked for, except any that an order of spins or orbitals brings, so the crystal may be unstable against one.", "The values with spin–orbit coupling rest on a further run, with no atom moved. All the others leave it out.", "The hull is built from a list of measured and predicted phases of these elements, in the same method. Most of those were relaxed by a learned potential and then loosely by DFT, which in a few left the potential's cell as it was.", "In our tests the cohesive energies of 22 transition metals missed by 0.4 eV per atom on average, and a compound carries its elements' errors in proportion.", "A label such as Mo1 counts that element's sites, in the structure's order.", "The formation energy is relative to bcc W, bcc Mo, trigonal Te and orthorhombic S₈."], "caution": "Some of these results are doubtful; see the notes after them.", "structure": {"cell": {"a": 3.254, "c": 25.834}, "sites": [["W", "1a", 0, 0, 0], ["Mo", "1b", 0, 0, 0.5], ["Mo", "2h", "1/3", "2/3", 0.2387], ["Te", "2h", "1/3", "2/3", 0.4259], ["S", "2g", 0, 0, 0.1795], ["S", "2g", 0, 0, 0.2979], ["S", "2h", "1/3", "2/3", 0.0594]], "relaxed_in": "r²SCAN+rVV10", "before_relaxation": {"source": "a calculated one from the Alexandria database", "space_group": "P-6m2", "cell": {"a": 3.272, "c": 28.517}, "sites": [["W", "1a", 0, 0, 0], ["Mo", "1b", 0, 0, 0.5], ["Mo", "2h", "1/3", "2/3", 0.2423], ["Te", "2h", "1/3", "2/3", 0.4323], ["S", "2g", 0, 0, 0.1883], ["S", "2g", 0, 0, 0.2962], ["S", "2h", "1/3", "2/3", 0.0542]]}}, "values": {"formation_energy_eV_per_atom": -0.738, "energy_above_hull_meV_per_atom": 63, "cohesive_energy_eV_per_atom": 4.89, "band_gap_eV": 0.0, "states_at_fermi_level_per_eV_per_atom": 0.06, "unenhanced_sommerfeld_coefficient_mJ_per_K2_per_mol_of_atoms": 0.15, "density_g_per_cm3": 6.45, "volume_Å3_per_atom": 19.74, "magnetic_order": "none", "formation_energy_with_spin_orbit_eV_per_atom": -0.729, "band_gap_with_spin_orbit_eV": 0.0, "states_at_fermi_level_with_spin_orbit_per_eV_per_atom": 0.07, "dimensions_of_bonding": 2, "is_polar": false, "nearest_neighbours_Å": {"Mo–S": 2.42, "W–S": 2.43, "Mo–Te": 2.68}, "neighbours": {"W": "6 S at 2.43 Å and 6 W at 3.25 Å [WS₆ trigonal prism]", "Mo1": "6 Te at 2.68 Å and 6 Mo at 3.25 Å [MoTe₆ trigonal prism]", "Mo2": "6 S at 2.42 Å and 6 Mo at 3.25 Å [MoS₆ trigonal prism]", "Te": "3 Mo at 2.68 Å", "S1 and S2": "3 Mo at 2.42 Å", "S3": "3 W at 2.43 Å"}, "lowest_mixture_of_other_formulas": [{"formula": "MoS2", "space_group": "P6_3/mmc", "share_of_atoms": 0.5, "formation_energy_eV_per_atom": -0.991, "structure_is_from": "the Materials Project"}, {"formula": "MoTe2", "space_group": "P6_3/mmc", "share_of_atoms": 0.25, "formation_energy_eV_per_atom": -0.306, "structure_is_from": "the Materials Project"}, {"formula": "WS2", "space_group": "P6_3/mmc", "share_of_atoms": 0.25, "formation_energy_eV_per_atom": -0.916, "structure_is_from": "the Materials Project"}], "energy_above_that_mixture_meV_per_atom": 63}, "repeats": [{"of": "relaxation and ground state", "report": ["VASP relaxed WMo₃Te₂S₆ again in r²SCAN+rVV10, from our DFT code's structure but with its own starting spins, with VASP's own PAW files and energies of the elements. Our DFT code's values are in brackets.", "It has space group P-6m2, with a = 3.255 Å (3.254 Å), c = 25.830 Å (25.834 Å), and no atom shifted by more than 0.011 Å within the cell.", "Formation energy: −0.740 eV per atom (−0.738).", "Volume: 19.75 Å³ per atom (19.74).", "Gap: 0.00 eV (0.00)."], "run_times": {"this_calculation": ["The learned potential PET-OMat, finite-difference Hessian to precondition DFT's relaxation, 2 runs (12 atoms): 11 s each on 4 vCPUs (AMD EPYC)."]}}], "notes_on_the_results": {"notes": ["The states at the Fermi level are averaged over about 0.1 eV. Its bands overlap so little that this average may be what gives it most of them, so they and the Sommerfeld coefficient are only rough.", "Through its 6 S, W shares edges with 6 W. Through its 6 Te, Mo1 shares edges with 6 Mo. Through its 6 S, Mo2 shares edges with 6 Mo.", "The strongest bonds, judged by their lengths, form layers, and the shortest contact between those is S–S at 3.63 Å.", "Another structure of this formula, one from the Materials Project in space group P3m1, lies 18 meV per atom above the crystal.", "No lower state came from starting with parallel or opposed spins.", "Any gap is under 0.05 eV, as the valence and conduction bands touch or nearly do.", "With spin–orbit coupling any gap is at most 0.03 eV.", "Its bands, in r²SCAN+rVV10, touch or overlap only slightly, and that functional can close a real gap."]}, "run_times": {"relaxation_and_ground_state": ["The learned potential PET-MAD, first guess at the structure, which DFT may not use (12 atoms): 15 s on 4 vCPUs (AMD EPYC).", "Our DFT code, r²SCAN+rVV10 single point, 3 runs (12 atoms): from 17 s (49 k-points, spin-polarised) to 25 s (288 k-points, light settings) on 4 vCPUs (AMD EPYC), summing to 61 s.", "Our DFT code, r²SCAN+rVV10 single point, 6 runs (spin-polarised, light settings): from 11 s (12 atoms, 242 k-points) to 66 s (24 atoms, 144 k-points) on 16 vCPUs (AMD EPYC), summing to 3.3 min.", "Our DFT code, r²SCAN+rVV10 relaxation, 3 runs (12 atoms): from 15 s (450 k-points, 2 steps) to 20 s (288 k-points, 4 steps) on 16 vCPUs (AMD EPYC), summing to 55 s.", "Our DFT code, r²SCAN+rVV10 single point with band energies, 3 runs (12 atoms, 288 k-points): from 14 s (bands at 49 k-points) to 28 s (bands at 304 k-points) on 16 vCPUs (AMD EPYC), summing to 58 s.", "Our DFT code, r²SCAN+rVV10 single point with band energies (12 atoms, 288 k-points, bands at 8 k-points): 29 s on 4 vCPUs (AMD EPYC).", "Our DFT code, r²SCAN+rVV10 single point with density of states (12 atoms, 162 k-points, 1,296-point k-mesh for the density of states): 19 s on 16 vCPUs (AMD EPYC).", "Our DFT code, r²SCAN+rVV10+SOC single point with density of states (12 atoms, 162 k-points, 1,296-point k-mesh for the density of states): 2.1 min on 16 vCPUs (AMD EPYC).", "Our DFT code, r²SCAN+rVV10+SOC single point with band energies (12 atoms, 162 k-points, bands at 11 k-points): 23 s on 16 vCPUs (AMD EPYC).", "Together these used 2.3 vCPU-hours."]}}